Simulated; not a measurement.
{"formula": "Hg3S2F2", "space_group": "I2_13", "property": "piezoelectric response", "method": {"name": "r²SCAN, from the Berry phases and stresses of strained cells, the Born charges and the vibrations at Γ, at 0 K", "program": "dft", "known_error": "In our tests of r²SCAN on three crystals like wurtzite, d₃₃ was 2 to 20% from the measured one, and a soft crystal's coefficients, or those whose electrons' and atoms' parts largely cancel, can be much further off."}, "notes": ["The coefficients are the independent ones of one domain, in Voigt's notation, with x along a and y in the plane of a and b. e is for a held strain, and d for a free crystal. Both change sign in the inverted crystal.", "The values leave out spin–orbit coupling.", "The remaining notes are on the crystal's structure and ground state.", "The gap in r²SCAN is typically 20 to 30% too narrow, by our tests."], "caution": "Some of these results are doubtful; see the notes after them.", "values": {"largest_longitudinal_e_C_per_m2": 0.62, "largest_longitudinal_d_pC_per_N": null, "largest_shear_d_pC_per_N": null, "size_of_hydrostatic_d_pC_per_N": 0.0, "largest_longitudinal_g_mV_m_per_N": null, "largest_thickness_coupling_k2_percent": 3.9, "largest_shear_thickness_coupling_k2_percent": null, "largest_clamped_film_e31f_C_per_m2": 1.03, "largest_harvesting_figure_GPa": null, "e_C_per_m2": {"e14": -0.53}, "d_pC_per_N": null, "elastic_constants_GPa": {"C11": 72.6, "C12": 23.1, "C44": 5.1}}, "structure": {"cell": {"a": 8.183}, "sites": [["Hg", "12b", 0.3278, 0, 0.25], ["S", "8a", 0.2887, 0.2887, 0.2887], ["F", "8a", 0.033, 0.033, 0.033]], "relaxed_in": "r²SCAN", "starting_structure": "a measured one from the Crystallography Open Database"}, "ground_state": {"method": "r²SCAN", "program": "dft", "energy_above_hull_meV_per_atom": 0, "magnetic_order": "none"}, "notes_on_the_results": {"notes": ["Strain coefficient, for a free crystal, as calculated but too unsure to count: d₁₄ = −105 pC/N.", "The longitudinal e is largest in size along [111], at −0.62 C/m². Of that, +0.04 comes from the electrons with the atoms held, and −0.66 from the atoms' shifts, to which the vibration at 41 cm⁻¹ (80% Hg and 19% S, by kinetic energy) gives −0.36.", "A plate's most nearly longitudinal thickness vibration has a coupling k² of up to 3.9%, with the plate's normal along [111]. Along it, the static permittivity with the cell held is 22.9, and the stiffness against stretching is 46 GPa. A shear thickness vibration's k² is too unsure to count as a result, since a small error in the forces would change it by more than a quarter.", "In a film that its substrate holds in the plane, the transverse coefficient e₃₁,f, which is the charge on its faces for a stretch in the plane, is up to 1.03 C/m² in size, with the film's normal along (x, y, z) = (0.68, 0.68, 0.30). With that normal, e₃₁,f is +1.03 C/m² for a stretch along (x, y, z) = (−0.21, −0.21, 0.96), against +0.42 for one across that. Of the +1.03, −0.07 comes from the electrons with the atoms held, and +1.10 from the atoms' shifts, to which the vibration at 41 cm⁻¹ (80% Hg and 19% S, by kinetic energy) gives +0.61. Its square over the permittivity is too unsure to count as a result, since a small error in the forces would change that by more than a quarter.", "The strain coefficients d are too unsure to count one by one, since together they would change by more than a quarter with C₁₁, C₂₂, … C₆₆ each 1 GPa stiffer and the vibrations stiffer by their likely error. Most of that change comes from the vibrations, the lowest of which is at 22 cm⁻¹. So stiffened, the largest longitudinal d would be 37.5 pC/N, a plate's largest voltage coefficient g would be 168 mV m/N and the largest shear coefficient would be 65.0 pC/N. The crystal isn't polar, so an equal pressure on all sides gives no polarisation.", "Those oversensitive figures came out as follows: the shear k² 21.6%, e₃₁,f²/ε 4.8 GPa, the largest longitudinal d 60.4 pC/N, a plate's largest g 233.6 mV m/N and the largest shear coefficient 104.6 pC/N."]}, "run_times": {"this_property": ["r²SCAN DFPT Γ-point phonons, permittivity and Born charges with their ground state (14 atoms, 4×4×4 k-mesh, further k-points of its own for the field's response): 51 s on 16 vCPUs (AMD EPYC).", "r²SCAN single point with Berry-phase polarisation, 3 runs (14 atoms, 4×4×4 k-mesh): 12 to 25 s each on 4 vCPUs (AMD EPYC), summing to 60 s.", "Together these used 18 vCPU-minutes."]}}